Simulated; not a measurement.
{"material": "amorphous Mg₀.₈Nd₀.₂O₁.₁ on GaN", "family": "amorphous insulators on GaN and silicon carbide", "design": {"channel": "GaN", "host": "Mg", "guest": "Nd", "share": 0.2, "nitrogen": 0}, "what": "one periodic stack of amorphous Mg₀.₈Nd₀.₂O₁.₁ and GaN(0001), with two interfaces", "formula": "Ga120Mg48Nd12H18N120O75", "method": "Quenched from the melt with the learned potential PET-MAD, and partly relaxed in r²SCAN (our DFT code) with the channel's inner planes held. The barriers use this stack's line-up, HSE06 edges for the channel, and dielectric-dependent PBE0 edges for the vibrating glass. The channel is two mirrored halves, whose backs are capped with hydrogen and face each other across a gap.", "check_against_measurements": {"summary": "Barriers for holes were compared with 18 photoemission values from three groups, mostly of simple oxides on GaN. A change of insulator within one group's values was 0.63 eV off, against 1.03 eV for predicting no change, but among the metal oxides alone it was hardly better than predicting no change. Barriers for electrons failed the same check (1.6 eV off, no better than no change), and oxynitrides, the interface's own dipole and the other properties are unchecked.", "properties": {"barrier for holes": {"bar": "missed, with an error in a change of 0.63 eV, where 0.5 was allowed and predicting no change gives 1.03", "least_change_taken_as_resolved": "0.65 eV"}}, "failed": {"barrier for electrons": "an error in a change of 1.63 eV, against a bar of 0.50 and 1.60 for predicting no change"}}, "known_limit": "Against 12 measured cases on GaN and SiC, ten of this method's conduction edges were within about 0.8 eV, as often high as low. MgO's was about 3 eV too low, and that of an oxide of Al and Ti 1.5 eV too high. So a change in the barrier for electrons between insulators was no better than predicting none. Where our DFT code holds a lanthanide's 4f shell in the core, it uses pslibrary's PAW files with an added f projector. That projector was set by agreement with VASP, so a repeat in VASP isn't wholly independent.", "caveats": ["The learned potential treated Nd as La. DFT has Nd with its 4f shell in the core, so the edges leave out any 4f levels.", "By our own rule, a cell is partly crystallised if its cations' strongest Bragg peak is over half a perfect crystal's. Glassy ones have 0.15 to 0.4 of it, and some lie between.", "The hybrid's gaps of these glasses can miss those of real films by about 2 eV either way. Silica's is 9.9 eV against a measured 8.9 (Afanas'ev and Stesmans, 2000), and MgO's barriers on GaN are 2.3 eV for holes and 0.1 for electrons, against a measured 1.2 and 2.8 (Supardan and colleagues, 2019)."], "why_null": "On GaN, this method put the conduction edge about 3 eV too low for MgO, and 1.5 eV too high for an oxide of Al and Ti, so it gives no barrier for electrons for insulators like those.", "against_photoemission": "This very pair wasn't compared. In the check's MgO on GaN, the insulator's conduction edge over the channel's valence edge is 2.91 eV below one group's measured value, and the barrier for holes is 1.12 eV above one group's measured value. This design may miss by another amount.", "quench_ps": 13.8, "partly_crystallised": false, "strongest_bragg_peak_of_the_cations": 0.463, "barriers_ev": {"electrons": null, "holes": 1.58}, "r2scan_gap_at_one_k_point_ev": 2.406, "largest_force_left_ev_angstrom": 0.179, "structure_from_learned_potential": {"lattice_angstrom": [[9.567, 5.524, 0.0], [-9.567, 5.524, 0.0], [0.0, 0.0, 46.857]], "sites_fractional": [["Ga", 0.9997, 0.5025, 0.6006], ["Ga", 0.1663, 0.8375, 0.6001], ["Ga", 0.9999, 0.9986, 0.5982], ["Ga", 0.1637, 0.338, 0.5976], ["Ga", 0.3336, 0.6706, 0.598], ["Ga", 0.333, 0.1733, 0.5979], ["Ga", 0.5, 0.5028, 0.5976], ["Ga", 0.6686, 0.8356, 0.5991], ["Ga", 0.4983, 0.0016, 0.5975], ["Ga", 0.6666, 0.3341, 0.5976], ["Ga", 0.8338, 0.6654, 0.5999], ["Ga", 0.8323, 0.1667, 0.5994], ["N", 0.1649, 0.6696, 0.5857], ["N", 0.3312, 0.0038, 0.5852], ["N", 0.1644, 0.1696, 0.585], ["N", 0.3325, 0.5021, 0.5846], ["N", 0.5022, 0.8359, 0.5848], ["N", 0.5004, 0.3365, 0.5842], ["N", 0.6693, 0.6692, 0.5856], ["N", 0.8342, 0.0016, 0.5853], ["N", 0.6676, 0.1672, 0.5848], ["N", 0.8346, 0.5013, 0.5854], ["N", 0.9983, 0.8319, 0.5854], ["N", 0.9961, 0.3354, 0.5855], ["Ga", 0.166, 0.6669, 0.5439], ["Ga", 0.3326, 0.0, 0.5434], ["Ga", 0.1663, 0.167, 0.5432], ["Ga", 0.3333, 0.5003, 0.5431], ["Ga", 0.5006, 0.8335, 0.5433], ["Ga", 0.5001, 0.3336, 0.5429], ["Ga", 0.6676, 0.6673, 0.5436], ["Ga", 0.8333, 0.0003, 0.5435], ["Ga", 0.6672, 0.1667, 0.5433], ["Ga", 0.8342, 0.5006, 0.5436], ["Ga", 0.9998, 0.8327, 0.5436], ["Ga", 0.999, 0.3338, 0.5436], ["N", 0.0, 0.5, 0.5297], ["N", 0.1667, 0.8333, 0.5297], ["N", 0.0, 0.0, 0.5297], ["N", 0.1667, 0.3333, 0.5297], ["N", 0.3333, 0.6667, 0.5297], ["N", 0.3333, 0.1667, 0.5297], ["N", 0.5, 0.5, 0.5297], ["N", 0.6667, 0.8333, 0.5297], ["N", 0.5, 0.0, 0.5297], ["N", 0.6667, 0.3333, 0.5297], ["N", 0.8333, 0.6667, 0.5297], ["N", 0.8333, 0.1667, 0.5297], ["Ga", 0.0, 0.5, 0.4879], ["Ga", 0.1667, 0.8333, 0.4879], ["Ga", 0.0, 0.0, 0.4879], ["Ga", 0.1667, 0.3333, 0.4879], ["Ga", 0.3333, 0.6667, 0.4879], ["Ga", 0.3333, 0.1667, 0.4879], ["Ga", 0.5, 0.5, 0.4879], ["Ga", 0.6667, 0.8333, 0.4879], ["Ga", 0.5, 0.0, 0.4879], ["Ga", 0.6667, 0.3333, 0.4879], ["Ga", 0.8333, 0.6667, 0.4879], ["Ga", 0.8333, 0.1667, 0.4879], ["N", 0.1667, 0.6667, 0.4743], ["N", 0.3333, 1.0, 0.4743], ["N", 0.1667, 0.1667, 0.4743], ["N", 0.3333, 0.5, 0.4743], ["N", 0.5, 0.8333, 0.4743], ["N", 0.5, 0.3333, 0.4743], ["N", 0.6667, 0.6667, 0.4743], ["N", 0.8333, 1.0, 0.4743], ["N", 0.6667, 0.1667, 0.4743], ["N", 0.8333, 0.5, 0.4743], ["N", 0.0, 0.8333, 0.4743], ["N", 1.0, 0.3333, 0.4743], ["Ga", 0.1667, 0.6667, 0.4325], ["Ga", 0.3333, 1.0, 0.4325], ["Ga", 0.1667, 0.1667, 0.4325], ["Ga", 0.3333, 0.5, 0.4325], ["Ga", 0.5, 0.8333, 0.4325], ["Ga", 0.5, 0.3333, 0.4325], ["Ga", 0.6667, 0.6667, 0.4325], ["Ga", 0.8333, 1.0, 0.4325], ["Ga", 0.6667, 0.1667, 0.4325], ["Ga", 0.8333, 0.5, 0.4325], ["Ga", 0.0, 0.8333, 0.4325], ["Ga", 1.0, 0.3333, 0.4325], ["N", 0.0, 0.5, 0.4189], ["N", 0.1667, 0.8333, 0.4189], ["N", 0.0, 0.0, 0.4189], ["N", 0.1667, 0.3333, 0.4189], ["N", 0.3333, 0.6667, 0.4189], ["N", 0.3333, 0.1667, 0.4189], ["N", 0.5, 0.5, 0.4189], ["N", 0.6667, 0.8333, 0.4189], ["N", 0.5, 0.0, 0.4189], ["N", 0.6667, 0.3333, 0.4189], ["N", 0.8333, 0.6667, 0.4189], ["N", 0.8333, 0.1667, 0.4189], ["Ga", 0.0, 0.5, 0.3771], ["Ga", 0.1667, 0.8333, 0.3771], ["Ga", 0.0, 0.0, 0.3771], ["Ga", 0.1667, 0.3333, 0.3771], ["Ga", 0.3333, 0.6667, 0.3771], ["Ga", 0.3333, 0.1667, 0.3771], ["Ga", 0.5, 0.5, 0.3771], ["Ga", 0.6667, 0.8333, 0.3771], ["Ga", 0.5, 0.0, 0.3771], ["Ga", 0.6667, 0.3333, 0.3771], ["Ga", 0.8333, 0.6667, 0.3771], ["Ga", 0.8333, 0.1667, 0.3771], ["N", 0.1667, 0.6667, 0.3634], ["N", 0.3333, 1.0, 0.3634], ["N", 0.1667, 0.1667, 0.3634], ["N", 0.3333, 0.5, 0.3634], ["N", 0.5, 0.8333, 0.3634], ["N", 0.5, 0.3333, 0.3634], ["N", 0.6667, 0.6667, 0.3634], ["N", 0.8333, 1.0, 0.3634], ["N", 0.6667, 0.1667, 0.3634], ["N", 0.8333, 0.5, 0.3634], ["N", 0.0, 0.8333, 0.3634], ["N", 1.0, 0.3333, 0.3634], ["H", 0.3333, 1.0, 0.3417], ["H", 0.1667, 0.1667, 0.3417], ["H", 0.3333, 0.5, 0.3417], ["H", 0.5, 0.8333, 0.3417], ["H", 0.6667, 0.6667, 0.3417], ["H", 0.6667, 0.1667, 0.3417], ["H", 0.8333, 0.5, 0.3417], ["H", 0.0, 0.8333, 0.3417], ["H", 1.0, 0.3333, 0.3417], ["Ga", 0.9977, 0.4972, 0.9994], ["Ga", 0.1642, 0.8302, 0.0004], ["Ga", 0.0015, 0.0011, 0.0006], ["Ga", 0.1656, 0.3289, 0.0007], ["Ga", 0.3267, 0.6591, 0.0012], ["Ga", 0.3342, 0.1646, 0.0004], ["Ga", 0.5003, 0.5012, 0.9981], ["Ga", 0.6679, 0.8364, 0.0006], ["Ga", 0.4964, 0.9955, 0.0006], ["Ga", 0.6672, 0.3374, 0.0003], ["Ga", 0.8333, 0.6673, 0.0003], ["Ga", 0.8309, 0.1666, 0.9987], ["N", 0.1626, 0.6629, 0.0141], ["N", 0.3318, 0.9972, 0.0141], ["N", 0.168, 0.1649, 0.0144], ["N", 0.333, 0.4958, 0.0138], ["N", 0.4967, 0.8291, 0.0137], ["N", 0.4997, 0.3351, 0.0133], ["N", 0.6654, 0.6672, 0.0132], ["N", 0.8342, 0.003, 0.0135], ["N", 0.6645, 0.1664, 0.0129], ["N", 0.8338, 0.5008, 0.0139], ["N", 0.9988, 0.8334, 0.0141], ["N", 0.9978, 0.3306, 0.0132], ["Ga", 0.1659, 0.6661, 0.0556], ["Ga", 0.3331, 0.9996, 0.0556], ["Ga", 0.167, 0.1665, 0.0557], ["Ga", 0.3339, 0.4993, 0.0554], ["Ga", 0.4996, 0.8327, 0.0555], ["Ga", 0.5, 0.334, 0.0551], ["Ga", 0.6662, 0.6663, 0.0551], ["Ga", 0.8337, 0.0008, 0.0553], ["Ga", 0.6668, 0.1668, 0.055], ["Ga", 0.8338, 0.5003, 0.0555], ["Ga", 1.0, 0.8334, 0.0555], ["Ga", 0.9996, 0.333, 0.0551], ["N", 0.0, 0.5, 0.0691], ["N", 0.1667, 0.8333, 0.0691], ["N", 0.0, 0.0, 0.0691], ["N", 0.1667, 0.3333, 0.0691], ["N", 0.3333, 0.6667, 0.0691], ["N", 0.3333, 0.1667, 0.0691], ["N", 0.5, 0.5, 0.0691], ["N", 0.6667, 0.8333, 0.0691], ["N", 0.5, 0.0, 0.0691], ["N", 0.6667, 0.3333, 0.0691], ["N", 0.8333, 0.6667, 0.0691], ["N", 0.8333, 0.1667, 0.0691], ["Ga", 0.0, 0.5, 0.1109], ["Ga", 0.1667, 0.8333, 0.1109], ["Ga", 0.0, 0.0, 0.1109], ["Ga", 0.1667, 0.3333, 0.1109], ["Ga", 0.3333, 0.6667, 0.1109], ["Ga", 0.3333, 0.1667, 0.1109], ["Ga", 0.5, 0.5, 0.1109], ["Ga", 0.6667, 0.8333, 0.1109], ["Ga", 0.5, 0.0, 0.1109], ["Ga", 0.6667, 0.3333, 0.1109], ["Ga", 0.8333, 0.6667, 0.1109], ["Ga", 0.8333, 0.1667, 0.1109], ["N", 0.1667, 0.6667, 0.1245], ["N", 0.3333, 1.0, 0.1245], ["N", 0.1667, 0.1667, 0.1245], ["N", 0.3333, 0.5, 0.1245], ["N", 0.5, 0.8333, 0.1245], ["N", 0.5, 0.3333, 0.1245], ["N", 0.6667, 0.6667, 0.1245], ["N", 0.8333, 1.0, 0.1245], ["N", 0.6667, 0.1667, 0.1245], ["N", 0.8333, 0.5, 0.1245], ["N", 0.0, 0.8333, 0.1245], ["N", 1.0, 0.3333, 0.1245], ["Ga", 0.1667, 0.6667, 0.1663], ["Ga", 0.3333, 1.0, 0.1663], ["Ga", 0.1667, 0.1667, 0.1663], ["Ga", 0.3333, 0.5, 0.1663], ["Ga", 0.5, 0.8333, 0.1663], ["Ga", 0.5, 0.3333, 0.1663], ["Ga", 0.6667, 0.6667, 0.1663], ["Ga", 0.8333, 1.0, 0.1663], ["Ga", 0.6667, 0.1667, 0.1663], ["Ga", 0.8333, 0.5, 0.1663], ["Ga", 0.0, 0.8333, 0.1663], ["Ga", 1.0, 0.3333, 0.1663], ["N", 0.0, 0.5, 0.1799], ["N", 0.1667, 0.8333, 0.1799], ["N", 0.0, 0.0, 0.1799], ["N", 0.1667, 0.3333, 0.1799], ["N", 0.3333, 0.6667, 0.1799], ["N", 0.3333, 0.1667, 0.1799], ["N", 0.5, 0.5, 0.1799], ["N", 0.6667, 0.8333, 0.1799], ["N", 0.5, 0.0, 0.1799], ["N", 0.6667, 0.3333, 0.1799], ["N", 0.8333, 0.6667, 0.1799], ["N", 0.8333, 0.1667, 0.1799], ["Ga", 0.0, 0.5, 0.2217], ["Ga", 0.1667, 0.8333, 0.2217], ["Ga", 0.0, 0.0, 0.2217], ["Ga", 0.1667, 0.3333, 0.2217], ["Ga", 0.3333, 0.6667, 0.2217], ["Ga", 0.3333, 0.1667, 0.2217], ["Ga", 0.5, 0.5, 0.2217], ["Ga", 0.6667, 0.8333, 0.2217], ["Ga", 0.5, 0.0, 0.2217], ["Ga", 0.6667, 0.3333, 0.2217], ["Ga", 0.8333, 0.6667, 0.2217], ["Ga", 0.8333, 0.1667, 0.2217], ["N", 0.1667, 0.6667, 0.2354], ["N", 0.3333, 1.0, 0.2354], ["N", 0.1667, 0.1667, 0.2354], ["N", 0.3333, 0.5, 0.2354], ["N", 0.5, 0.8333, 0.2354], ["N", 0.5, 0.3333, 0.2354], ["N", 0.6667, 0.6667, 0.2354], ["N", 0.8333, 1.0, 0.2354], ["N", 0.6667, 0.1667, 0.2354], ["N", 0.8333, 0.5, 0.2354], ["N", 0.0, 0.8333, 0.2354], ["N", 1.0, 0.3333, 0.2354], ["H", 0.3333, 1.0, 0.2571], ["H", 0.1667, 0.1667, 0.2571], ["H", 0.3333, 0.5, 0.2571], ["H", 0.5, 0.8333, 0.2571], ["H", 0.6667, 0.6667, 0.2571], ["H", 0.6667, 0.1667, 0.2571], ["H", 0.8333, 0.5, 0.2571], ["H", 0.0, 0.8333, 0.2571], ["H", 1.0, 0.3333, 0.2571], ["O", 0.9681, 0.8085, 0.8626], ["O", 0.6836, 0.1033, 0.6907], ["O", 0.5006, 0.4434, 0.7391], ["O", 0.236, 0.7352, 0.746], ["Mg", 0.8636, 0.6742, 0.893], ["O", 0.1814, 0.9803, 0.7379], ["Mg", 0.6406, 0.9873, 0.6556], ["O", 0.8216, 0.1674, 0.9578], ["O", 0.3393, 0.16, 0.961], ["Nd", 0.8199, 0.3194, 0.6727], ["Mg", 0.8881, 0.3613, 0.8228], ["Nd", 0.5133, 0.9193, 0.8871], ["O", 0.7191, 0.1811, 0.8095], ["O", 0.3365, 0.1949, 0.6378], ["Mg", 0.5113, 0.6947, 0.8178], ["Mg", 0.585, 0.1485, 0.778], ["Mg", 0.1649, 0.3286, 0.7049], ["Nd", 0.9327, 0.2744, 0.7511], ["Mg", 0.0043, 0.8413, 0.943], ["O", 0.338, 0.6779, 0.6369], ["O", 0.8343, 0.6716, 0.9608], ["O", 0.688, 0.1529, 0.8718], ["Mg", 0.683, 0.9831, 0.8182], ["O", 0.1214, 0.1424, 0.8639], ["O", 0.8463, 0.824, 0.9147], ["Mg", 0.0283, 0.6768, 0.6606], ["O", 0.1477, 0.461, 0.9132], ["Mg", 0.1762, 0.8215, 0.8886], ["O", 0.1624, 0.9847, 0.9116], ["O", 0.3464, 0.03, 0.6826], ["Nd", 0.3286, 0.1609, 0.877], ["O", 0.9585, 0.1411, 0.908], ["Mg", 0.1409, 0.7999, 0.7183], ["Nd", 0.6473, 0.9269, 0.7223], ["O", 0.4895, 0.8196, 0.6836], ["O", 0.3194, 0.4524, 0.8609], ["O", 0.5424, 0.2939, 0.8496], ["Mg", 0.6803, 0.6963, 0.9422], ["O", 0.4979, 0.5071, 0.6374], ["O", 0.9901, 0.4874, 0.9597], ["O", 0.0071, 0.997, 0.6379], ["Mg", 0.3262, 0.9866, 0.9408], ["Mg", 0.9936, 0.9792, 0.8896], ["O", 0.8413, 0.0096, 0.8431], ["O", 0.5287, 0.0054, 0.7473], ["Mg", 0.3191, 0.8131, 0.83], ["O", 0.5154, 0.1776, 0.9146], ["O", 0.6147, 0.3473, 0.6895], ["O", 0.6494, 0.6517, 0.8396], ["O", 0.1653, 0.8495, 0.6398], ["Mg", 0.1507, 0.6332, 0.7815], ["Nd", 0.5204, 0.5557, 0.8833], ["Mg", 0.8703, 0.1598, 0.8709], ["Nd", 0.6397, 0.4645, 0.8123], ["O", 0.328, 0.6702, 0.8015], ["Nd", 0.2161, 0.4227, 0.8182], ["O", 0.0062, 0.3513, 0.8558], ["Mg", 0.1573, 0.3187, 0.8872], ["Mg", 0.324, 0.6954, 0.7125], ["O", 0.6585, 0.3309, 0.6366], ["O", 0.7412, 0.654, 0.7668], ["O", 0.0285, 0.4274, 0.7892], ["O", 0.495, 0.9872, 0.9606], ["Mg", 0.5485, 0.6236, 0.7648], ["Mg", 0.0116, 0.1644, 0.6528], ["Mg", 0.0764, 0.5268, 0.882], ["Mg", 0.3424, 0.3215, 0.7684], ["Mg", 0.642, 0.1677, 0.9468], ["O", 0.116, 0.1447, 0.6863], ["O", 0.3156, 0.4876, 0.6848], ["Mg", 0.0069, 0.3261, 0.9419], ["O", 0.9993, 0.3477, 0.7045], ["O", 0.6353, 0.8346, 0.7868], ["O", 0.6989, 0.4906, 0.9043], ["O", 0.1666, 0.6897, 0.8583], ["O", 0.1557, 0.3445, 0.6377], ["Mg", 0.3142, 0.4821, 0.9407], ["O", 0.4457, 0.4975, 0.7962], ["O", 0.6724, 0.8371, 0.6393], ["O", 0.4405, 0.2081, 0.7727], ["O", 0.8333, 0.1526, 0.6398], ["O", 0.4391, 0.9828, 0.8029], ["Mg", 0.6525, 0.3056, 0.8851], ["Mg", 0.8275, 0.8592, 0.7732], ["Mg", 0.4772, 0.8047, 0.947], ["O", 0.8356, 0.6514, 0.6404], ["O", 0.159, 0.8246, 0.9613], ["O", 0.7368, 0.316, 0.7487], ["Mg", 0.8491, 0.0073, 0.9412], ["O", 0.0075, 0.64, 0.9099], ["Mg", 0.544, 0.1176, 0.8369], ["O", 0.6714, 0.8516, 0.9609], ["Nd", 0.2198, 0.9964, 0.7877], ["O", 0.641, 0.6345, 0.6868], ["O", 0.4958, 0.0075, 0.6367], ["Mg", 0.1807, 0.1634, 0.9423], ["O", 0.6717, 0.3467, 0.9604], ["O", 0.363, 0.9789, 0.8607], ["O", 0.962, 0.9116, 0.8039], ["O", 0.1618, 0.3168, 0.9613], ["Nd", 0.4644, 0.1562, 0.7219], ["O", 0.1944, 0.21, 0.8019], ["O", 0.9504, 0.7148, 0.6979], ["Mg", 0.8327, 0.8248, 0.8373], ["Mg", 0.0173, 0.6975, 0.8356], ["Mg", 0.3382, 0.8504, 0.6605], ["O", 0.1881, 0.6926, 0.6852], ["Mg", 0.0346, 0.0847, 0.8262], ["O", 0.4706, 0.6908, 0.736], ["Mg", 0.8383, 0.5139, 0.942], ["O", 0.0045, 0.505, 0.6409], ["O", 0.1681, 0.2748, 0.7436], ["O", 0.8504, 0.5141, 0.8298], ["Mg", 0.0799, 0.0776, 0.7284], ["Mg", 0.4985, 0.677, 0.6568], ["O", 0.5053, 0.5082, 0.9577], ["O", 0.3204, 0.8275, 0.9164], ["Nd", 0.7396, 0.5187, 0.7293], ["O", 0.5202, 0.8432, 0.8432], ["Mg", 0.474, 0.5494, 0.7103], ["Mg", 0.6482, 0.4897, 0.657], ["Mg", 0.4242, 0.8318, 0.7724], ["Mg", 0.4896, 0.1689, 0.6541], ["O", 0.008, 0.0072, 0.9611], ["Mg", 0.3246, 0.3569, 0.6531], ["O", 0.3285, 0.3262, 0.9132], ["O", 0.5232, 0.7156, 0.9131], ["Mg", 0.1912, 0.0319, 0.6592], ["O", 0.3145, 0.6429, 0.9618], ["O", 0.8813, 0.0002, 0.7406], ["Mg", 0.1824, 0.5296, 0.6587], ["Nd", 0.8456, 0.8201, 0.6708], ["Mg", 0.1596, 0.6569, 0.9401], ["Mg", 0.4961, 0.328, 0.9403], ["O", 0.1439, 0.776, 0.8041]]}, "structure_after_r2scan": {"lattice_angstrom": [[9.567, 5.524, 0.0], [-9.567, 5.524, 0.0], [0.0, 0.0, 46.857]], "sites_fractional": [["Ga", 0.9994, 0.5006, 0.601], ["Ga", 0.1685, 0.8364, 0.5999], ["Ga", 0.0002, 0.9972, 0.5994], ["Ga", 0.1641, 0.3364, 0.5984], ["Ga", 0.3336, 0.669, 0.5982], ["Ga", 0.3343, 0.1708, 0.5988], ["Ga", 0.5003, 0.5002, 0.5985], ["Ga", 0.6688, 0.8324, 0.5991], ["Ga", 0.5018, 0.0019, 0.5988], ["Ga", 0.6677, 0.3324, 0.5977], ["Ga", 0.8348, 0.664, 0.5998], ["Ga", 0.8337, 0.1659, 0.5983], ["N", 0.1648, 0.6675, 0.5858], ["N", 0.3347, 0.0033, 0.5856], ["N", 0.1654, 0.1677, 0.5858], ["N", 0.3334, 0.5006, 0.585], ["N", 0.5029, 0.8354, 0.5852], ["N", 0.5005, 0.3345, 0.5847], ["N", 0.669, 0.666, 0.5856], ["N", 0.835, 0.9989, 0.5853], ["N", 0.6681, 0.166, 0.5846], ["N", 0.8354, 0.5002, 0.5854], ["N", 0.9996, 0.8317, 0.5857], ["N", 0.9984, 0.3356, 0.5853], ["Ga", 0.1658, 0.6666, 0.544], ["Ga", 0.3335, 0.0003, 0.5438], ["Ga", 0.1664, 0.1667, 0.5437], ["Ga", 0.3334, 0.5001, 0.5434], ["Ga", 0.5006, 0.8339, 0.5436], ["Ga", 0.4999, 0.3335, 0.5433], ["Ga", 0.6674, 0.6667, 0.5437], ["Ga", 0.8336, 0.9997, 0.5436], ["Ga", 0.6668, 0.1663, 0.5433], ["Ga", 0.8343, 0.5004, 0.5437], ["Ga", 0.9999, 0.8329, 0.5439], ["Ga", 0.9997, 0.3342, 0.5436], ["N", 0.0, 0.5, 0.5297], ["N", 0.1667, 0.8333, 0.5297], ["N", 0.0, 0.0, 0.5297], ["N", 0.1667, 0.3333, 0.5297], ["N", 0.3333, 0.6667, 0.5297], ["N", 0.3333, 0.1667, 0.5297], ["N", 0.5, 0.5, 0.5297], ["N", 0.6667, 0.8333, 0.5297], ["N", 0.5, 0.0, 0.5297], ["N", 0.6667, 0.3333, 0.5297], ["N", 0.8333, 0.6667, 0.5297], ["N", 0.8333, 0.1667, 0.5297], ["Ga", 0.0, 0.5, 0.4879], ["Ga", 0.1667, 0.8333, 0.4879], ["Ga", 0.0, 0.0, 0.4879], ["Ga", 0.1667, 0.3333, 0.4879], ["Ga", 0.3333, 0.6667, 0.4879], ["Ga", 0.3333, 0.1667, 0.4879], ["Ga", 0.5, 0.5, 0.4879], ["Ga", 0.6667, 0.8333, 0.4879], ["Ga", 0.5, 0.0, 0.4879], ["Ga", 0.6667, 0.3333, 0.4879], ["Ga", 0.8333, 0.6667, 0.4879], ["Ga", 0.8333, 0.1667, 0.4879], ["N", 0.1667, 0.6667, 0.4743], ["N", 0.3333, 1.0, 0.4743], ["N", 0.1667, 0.1667, 0.4743], ["N", 0.3333, 0.5, 0.4743], ["N", 0.5, 0.8333, 0.4743], ["N", 0.5, 0.3333, 0.4743], ["N", 0.6667, 0.6667, 0.4743], ["N", 0.8333, 1.0, 0.4743], ["N", 0.6667, 0.1667, 0.4743], ["N", 0.8333, 0.5, 0.4743], ["N", 0.0, 0.8333, 0.4743], ["N", 1.0, 0.3333, 0.4743], ["Ga", 0.1667, 0.6667, 0.4325], ["Ga", 0.3333, 1.0, 0.4325], ["Ga", 0.1667, 0.1667, 0.4325], ["Ga", 0.3333, 0.5, 0.4325], ["Ga", 0.5, 0.8333, 0.4325], ["Ga", 0.5, 0.3333, 0.4325], ["Ga", 0.6667, 0.6667, 0.4325], ["Ga", 0.8333, 1.0, 0.4325], ["Ga", 0.6667, 0.1667, 0.4325], ["Ga", 0.8333, 0.5, 0.4325], ["Ga", 0.0, 0.8333, 0.4325], ["Ga", 1.0, 0.3333, 0.4325], ["N", 0.0, 0.5, 0.4189], ["N", 0.1667, 0.8333, 0.4189], ["N", 0.0, 0.0, 0.4189], ["N", 0.1667, 0.3333, 0.4189], ["N", 0.3333, 0.6667, 0.4189], ["N", 0.3333, 0.1667, 0.4189], ["N", 0.5, 0.5, 0.4189], ["N", 0.6667, 0.8333, 0.4189], ["N", 0.5, 0.0, 0.4189], ["N", 0.6667, 0.3333, 0.4189], ["N", 0.8333, 0.6667, 0.4189], ["N", 0.8333, 0.1667, 0.4189], ["Ga", 0.0, 0.5, 0.3771], ["Ga", 0.1667, 0.8333, 0.3771], ["Ga", 0.0, 0.0, 0.3771], ["Ga", 0.1667, 0.3333, 0.3771], ["Ga", 0.3333, 0.6667, 0.3771], ["Ga", 0.3333, 0.1667, 0.3771], ["Ga", 0.5, 0.5, 0.3771], ["Ga", 0.6667, 0.8333, 0.3771], ["Ga", 0.5, 0.0, 0.3771], ["Ga", 0.6667, 0.3333, 0.3771], ["Ga", 0.8333, 0.6667, 0.3771], ["Ga", 0.8333, 0.1667, 0.3771], ["N", 0.1667, 0.6667, 0.3634], ["N", 0.3333, 1.0, 0.3634], ["N", 0.1667, 0.1667, 0.3634], ["N", 0.3333, 0.5, 0.3634], ["N", 0.5, 0.8333, 0.3634], ["N", 0.5, 0.3333, 0.3634], ["N", 0.6667, 0.6667, 0.3634], ["N", 0.8333, 1.0, 0.3634], ["N", 0.6667, 0.1667, 0.3634], ["N", 0.8333, 0.5, 0.3634], ["N", 0.0, 0.8333, 0.3634], ["N", 1.0, 0.3333, 0.3634], ["H", 0.3333, 1.0, 0.3417], ["H", 0.1667, 0.1667, 0.3417], ["H", 0.3333, 0.5, 0.3417], ["H", 0.5, 0.8333, 0.3417], ["H", 0.6667, 0.6667, 0.3417], ["H", 0.6667, 0.1667, 0.3417], ["H", 0.8333, 0.5, 0.3417], ["H", 0.0, 0.8333, 0.3417], ["H", 1.0, 0.3333, 0.3417], ["Ga", 0.9975, 0.4967, 0.999], ["Ga", 0.1639, 0.831, 0.0009], ["Ga", 1.0, 0.9992, 0.0004], ["Ga", 0.1648, 0.3279, 0.9999], ["Ga", 0.3254, 0.6585, 0.0008], ["Ga", 0.334, 0.1652, 0.0], ["Ga", 0.4991, 0.5009, 0.9979], ["Ga", 0.6661, 0.8357, 0.0001], ["Ga", 0.4959, 0.9954, 0.0004], ["Ga", 0.6673, 0.3375, 0.9999], ["Ga", 0.8314, 0.6676, 0.0006], ["Ga", 0.8306, 0.1656, 0.998], ["N", 0.162, 0.6625, 0.0141], ["N", 0.3324, 0.9986, 0.0141], ["N", 0.1672, 0.1643, 0.014], ["N", 0.3316, 0.4951, 0.0134], ["N", 0.4954, 0.8287, 0.0135], ["N", 0.4999, 0.3354, 0.013], ["N", 0.6633, 0.6668, 0.0133], ["N", 0.833, 0.0022, 0.0132], ["N", 0.6648, 0.1664, 0.0125], ["N", 0.8338, 0.5008, 0.0137], ["N", 0.9979, 0.8328, 0.0143], ["N", 0.9976, 0.3299, 0.0128], ["Ga", 0.1657, 0.6659, 0.0554], ["Ga", 0.3333, 0.0, 0.0555], ["Ga", 0.1669, 0.1665, 0.0554], ["Ga", 0.3335, 0.4991, 0.0551], ["Ga", 0.4994, 0.8326, 0.0553], ["Ga", 0.5, 0.3341, 0.0549], ["Ga", 0.6658, 0.6663, 0.055], ["Ga", 0.8335, 0.0008, 0.0551], ["Ga", 0.6669, 0.1668, 0.0548], ["Ga", 0.8339, 0.5003, 0.0552], ["Ga", 0.9997, 0.8334, 0.0556], ["Ga", 0.9996, 0.3328, 0.0548], ["N", 0.0, 0.5, 0.0691], ["N", 0.1667, 0.8333, 0.0691], ["N", 0.0, 0.0, 0.0691], ["N", 0.1667, 0.3333, 0.0691], ["N", 0.3333, 0.6667, 0.0691], ["N", 0.3333, 0.1667, 0.0691], ["N", 0.5, 0.5, 0.0691], ["N", 0.6667, 0.8333, 0.0691], ["N", 0.5, 0.0, 0.0691], ["N", 0.6667, 0.3333, 0.0691], ["N", 0.8333, 0.6667, 0.0691], ["N", 0.8333, 0.1667, 0.0691], ["Ga", 0.0, 0.5, 0.1109], ["Ga", 0.1667, 0.8333, 0.1109], ["Ga", 0.0, 0.0, 0.1109], ["Ga", 0.1667, 0.3333, 0.1109], ["Ga", 0.3333, 0.6667, 0.1109], ["Ga", 0.3333, 0.1667, 0.1109], ["Ga", 0.5, 0.5, 0.1109], ["Ga", 0.6667, 0.8333, 0.1109], ["Ga", 0.5, 0.0, 0.1109], ["Ga", 0.6667, 0.3333, 0.1109], ["Ga", 0.8333, 0.6667, 0.1109], ["Ga", 0.8333, 0.1667, 0.1109], ["N", 0.1667, 0.6667, 0.1245], ["N", 0.3333, 1.0, 0.1245], ["N", 0.1667, 0.1667, 0.1245], ["N", 0.3333, 0.5, 0.1245], ["N", 0.5, 0.8333, 0.1245], ["N", 0.5, 0.3333, 0.1245], ["N", 0.6667, 0.6667, 0.1245], ["N", 0.8333, 1.0, 0.1245], ["N", 0.6667, 0.1667, 0.1245], ["N", 0.8333, 0.5, 0.1245], ["N", 0.0, 0.8333, 0.1245], ["N", 1.0, 0.3333, 0.1245], ["Ga", 0.1667, 0.6667, 0.1663], ["Ga", 0.3333, 1.0, 0.1663], ["Ga", 0.1667, 0.1667, 0.1663], ["Ga", 0.3333, 0.5, 0.1663], ["Ga", 0.5, 0.8333, 0.1663], ["Ga", 0.5, 0.3333, 0.1663], ["Ga", 0.6667, 0.6667, 0.1663], ["Ga", 0.8333, 1.0, 0.1663], ["Ga", 0.6667, 0.1667, 0.1663], ["Ga", 0.8333, 0.5, 0.1663], ["Ga", 0.0, 0.8333, 0.1663], ["Ga", 1.0, 0.3333, 0.1663], ["N", 0.0, 0.5, 0.1799], ["N", 0.1667, 0.8333, 0.1799], ["N", 0.0, 0.0, 0.1799], ["N", 0.1667, 0.3333, 0.1799], ["N", 0.3333, 0.6667, 0.1799], ["N", 0.3333, 0.1667, 0.1799], ["N", 0.5, 0.5, 0.1799], ["N", 0.6667, 0.8333, 0.1799], ["N", 0.5, 0.0, 0.1799], ["N", 0.6667, 0.3333, 0.1799], ["N", 0.8333, 0.6667, 0.1799], ["N", 0.8333, 0.1667, 0.1799], ["Ga", 0.0, 0.5, 0.2217], ["Ga", 0.1667, 0.8333, 0.2217], ["Ga", 0.0, 0.0, 0.2217], ["Ga", 0.1667, 0.3333, 0.2217], ["Ga", 0.3333, 0.6667, 0.2217], ["Ga", 0.3333, 0.1667, 0.2217], ["Ga", 0.5, 0.5, 0.2217], ["Ga", 0.6667, 0.8333, 0.2217], ["Ga", 0.5, 0.0, 0.2217], ["Ga", 0.6667, 0.3333, 0.2217], ["Ga", 0.8333, 0.6667, 0.2217], ["Ga", 0.8333, 0.1667, 0.2217], ["N", 0.1667, 0.6667, 0.2354], ["N", 0.3333, 1.0, 0.2354], ["N", 0.1667, 0.1667, 0.2354], ["N", 0.3333, 0.5, 0.2354], ["N", 0.5, 0.8333, 0.2354], ["N", 0.5, 0.3333, 0.2354], ["N", 0.6667, 0.6667, 0.2354], ["N", 0.8333, 1.0, 0.2354], ["N", 0.6667, 0.1667, 0.2354], ["N", 0.8333, 0.5, 0.2354], ["N", 0.0, 0.8333, 0.2354], ["N", 1.0, 0.3333, 0.2354], ["H", 0.3333, 1.0, 0.2571], ["H", 0.1667, 0.1667, 0.2571], ["H", 0.3333, 0.5, 0.2571], ["H", 0.5, 0.8333, 0.2571], ["H", 0.6667, 0.6667, 0.2571], ["H", 0.6667, 0.1667, 0.2571], ["H", 0.8333, 0.5, 0.2571], ["H", 0.0, 0.8333, 0.2571], ["H", 1.0, 0.3333, 0.2571], ["O", 0.9586, 0.8, 0.8624], ["O", 0.756, 0.088, 0.6907], ["O", 0.4821, 0.3944, 0.7335], ["O", 0.2474, 0.7483, 0.7449], ["Mg", 0.8525, 0.6745, 0.8935], ["O", 0.2066, 0.0104, 0.7402], ["Mg", 0.6509, 0.9786, 0.6567], ["O", 0.8211, 0.1648, 0.957], ["O", 0.3394, 0.1633, 0.9605], ["Nd", 0.8216, 0.3052, 0.6709], ["Mg", 0.8858, 0.3587, 0.8193], ["Nd", 0.5085, 0.9171, 0.8866], ["O", 0.7154, 0.1708, 0.8105], ["O", 0.3368, 0.1872, 0.6391], ["Mg", 0.4912, 0.6818, 0.821], ["Mg", 0.592, 0.1513, 0.7782], ["Mg", 0.1707, 0.3383, 0.7054], ["Nd", 0.931, 0.27, 0.7474], ["Mg", 0.0013, 0.8321, 0.9419], ["O", 0.3358, 0.6745, 0.637], ["O", 0.8265, 0.6711, 0.9614], ["O", 0.6858, 0.1495, 0.8738], ["Mg", 0.6834, 0.976, 0.8189], ["O", 0.1306, 0.139, 0.8631], ["O", 0.84, 0.8291, 0.9145], ["Mg", 0.0374, 0.6829, 0.6609], ["O", 0.148, 0.4536, 0.911], ["Mg", 0.1601, 0.8079, 0.8896], ["O", 0.1611, 0.9868, 0.9121], ["O", 0.3402, 0.0165, 0.6858], ["Nd", 0.3288, 0.1473, 0.8793], ["O", 0.965, 0.1433, 0.907], ["Mg", 0.175, 0.8346, 0.7152], ["Nd", 0.6487, 0.9225, 0.7245], ["O", 0.501, 0.8207, 0.6843], ["O", 0.3063, 0.4937, 0.8576], ["O", 0.5337, 0.287, 0.8504], ["Mg", 0.6742, 0.6941, 0.9415], ["O", 0.497, 0.5001, 0.6385], ["O", 0.9905, 0.4864, 0.9593], ["O", 0.0051, 0.9933, 0.6395], ["Mg", 0.3248, 0.9859, 0.941], ["Mg", 0.9898, 0.9766, 0.8884], ["O", 0.84, 0.0015, 0.8444], ["O", 0.5323, 0.011, 0.7467], ["Mg", 0.3097, 0.8098, 0.8296], ["O", 0.5103, 0.1756, 0.9146], ["O", 0.6183, 0.3159, 0.6893], ["O", 0.6347, 0.6383, 0.8402], ["O", 0.1748, 0.8506, 0.6392], ["Mg", 0.1476, 0.6346, 0.7793], ["Nd", 0.5034, 0.5462, 0.8827], ["Mg", 0.8689, 0.161, 0.8696], ["Nd", 0.6183, 0.4452, 0.8128], ["O", 0.3217, 0.6662, 0.8004], ["Nd", 0.2065, 0.4127, 0.8132], ["O", 0.011, 0.3396, 0.8498], ["Mg", 0.1546, 0.3007, 0.8873], ["Mg", 0.3294, 0.6917, 0.7123], ["O", 0.661, 0.3264, 0.6366], ["O", 0.7293, 0.6472, 0.764], ["O", 0.0272, 0.4235, 0.7857], ["O", 0.4937, 0.9873, 0.9604], ["Mg", 0.5502, 0.6419, 0.7683], ["Mg", 0.0086, 0.1605, 0.6546], ["Mg", 0.1423, 0.5215, 0.8726], ["Mg", 0.3423, 0.3174, 0.7676], ["Mg", 0.6415, 0.167, 0.9462], ["O", 0.131, 0.1581, 0.6869], ["O", 0.3245, 0.4941, 0.6849], ["Mg", 0.006, 0.3244, 0.9402], ["O", 0.0097, 0.3669, 0.7027], ["O", 0.636, 0.83, 0.788], ["O", 0.6863, 0.4897, 0.9039], ["O", 0.1549, 0.6864, 0.8581], ["O", 0.1548, 0.3408, 0.6384], ["Mg", 0.3117, 0.482, 0.9401], ["O", 0.4376, 0.491, 0.7945], ["O", 0.6686, 0.8245, 0.639], ["O", 0.4583, 0.225, 0.7785], ["O", 0.836, 0.153, 0.6379], ["O", 0.4292, 0.9806, 0.8022], ["Mg", 0.6493, 0.3048, 0.8852], ["Mg", 0.8307, 0.8552, 0.7732], ["Mg", 0.4718, 0.8028, 0.9461], ["O", 0.8359, 0.6485, 0.6403], ["O", 0.1615, 0.8284, 0.9621], ["O", 0.7363, 0.3113, 0.7481], ["Mg", 0.8463, 0.0001, 0.94], ["O", 0.9992, 0.6694, 0.9157], ["Mg", 0.5378, 0.1103, 0.8364], ["O", 0.6655, 0.8483, 0.9606], ["Nd", 0.2239, 0.0009, 0.7891], ["O", 0.6547, 0.6092, 0.69], ["O", 0.5069, 0.0095, 0.6386], ["Mg", 0.1739, 0.1542, 0.9424], ["O", 0.6725, 0.347, 0.96], ["O", 0.3609, 0.9737, 0.8603], ["O", 0.9606, 0.9054, 0.8043], ["O", 0.1611, 0.3142, 0.9603], ["Nd", 0.4567, 0.161, 0.7248], ["O", 0.1915, 0.201, 0.8011], ["O", 0.9874, 0.7641, 0.6954], ["Mg", 0.823, 0.8134, 0.8369], ["Mg", 0.0065, 0.6892, 0.8342], ["Mg", 0.3438, 0.8477, 0.6604], ["O", 0.1964, 0.6926, 0.6848], ["Mg", 0.0326, 0.0792, 0.8265], ["O", 0.4764, 0.6818, 0.7351], ["Mg", 0.8405, 0.5193, 0.9426], ["O", 0.0012, 0.5017, 0.6416], ["O", 0.1629, 0.2826, 0.7444], ["O", 0.8401, 0.5067, 0.825], ["Mg", 0.0831, 0.0845, 0.7291], ["Mg", 0.4898, 0.6686, 0.6568], ["O", 0.5004, 0.5063, 0.9575], ["O", 0.3166, 0.825, 0.916], ["Nd", 0.7266, 0.5029, 0.7295], ["O", 0.516, 0.8451, 0.8429], ["Mg", 0.4793, 0.539, 0.7109], ["Mg", 0.6508, 0.4808, 0.657], ["Mg", 0.4162, 0.839, 0.7727], ["Mg", 0.491, 0.1662, 0.6565], ["O", 0.0037, 0.0011, 0.961], ["Mg", 0.3205, 0.3475, 0.6544], ["O", 0.3349, 0.3333, 0.9095], ["O", 0.5169, 0.712, 0.9119], ["Mg", 0.1884, 0.0231, 0.6606], ["O", 0.3104, 0.6411, 0.9614], ["O", 0.8825, 0.0058, 0.7427], ["Mg", 0.1791, 0.5271, 0.6596], ["Nd", 0.8395, 0.81, 0.6701], ["Mg", 0.1551, 0.6604, 0.9402], ["Mg", 0.499, 0.3323, 0.9396], ["O", 0.1397, 0.7743, 0.8032]]}, "definitions": "The barrier for holes is the channel's valence edge less the insulator's, and that for electrons is the insulator's conduction edge less the channel's. By our own rule, the glass's valence edge passes over one filled level for every 20 anions, which in oxides usually puts it 0.2 to 0.7 eV under the highest, and with nitrogen can put it further. Its conduction edge passes over up to as many empty levels that are spread over fewer than ten atoms.", "run_times": ["r²SCAN and HSE06 on the channel's crystal in our DFT code (4 atoms): 11 s on 16 vCPUs (Intel Xeon).", "melt, quench and vibrations of the glass with PET-MAD, 6 runs (126 atoms): 2,586 to 3,061 s each on 4 vCPUs (AMD EPYC).", "r²SCAN relaxation of the glass in our DFT code, 6 runs (126 atoms): 118 to 537 s each on 16 vCPUs (AMD EPYC, Intel Xeon).", "levels of the glass in our DFT code, once with HSE06 and twice with dielectric-dependent PBE0, 6 runs (126 atoms): 333 to 636 s each on 16 vCPUs (AMD EPYC, Intel Xeon).", "melt and quench of the insulator on the channel with PET-MAD, 10 runs (303 atoms): 688 to 2,067 s each on 16 vCPUs (AMD EPYC, Intel Xeon).", "r²SCAN relaxation of the stack in our DFT code, 10 runs (393 atoms): 474 to 1,076 s each on 16 vCPUs (AMD EPYC, Intel Xeon)."]}